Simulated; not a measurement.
{"material": "amorphous Ta₀.₉Si₀.₁O₂.₄₅ on 4H-SiC", "family": "amorphous insulators on GaN and silicon carbide", "design": {"channel": "4H-SiC", "host": "Ta", "guest": "Si", "share": 0.1, "nitrogen": 0}, "what": "one cell of amorphous Ta₀.₉Si₀.₁O₂.₄₅", "formula": "Ta26O71Si3", "method": "Quenched from the melt with the learned potential PET-MAD, which also gave the vibrations, and relaxed with its cell in r²SCAN (our DFT code). The gap with vibrations is from one snapshot, so its difference from the gap at rest is noisy. A gap is at Γ. It passes over one filled level for every 20 anions, and up to as many empty ones that are spread over fewer than ten atoms. The optical permittivity is from r²SCAN in VASP.", "check_against_measurements": {"summary": "Barriers for holes were compared with 18 photoemission values from three groups, mostly of simple oxides on GaN. A change of insulator within one group's values was 0.63 eV off, against 1.03 eV for predicting no change, but among the metal oxides alone it was hardly better than predicting no change. Barriers for electrons failed the same check (1.6 eV off, no better than no change), and oxynitrides, the interface's own dipole and the other properties are unchecked.", "properties": {"barrier for holes": {"bar": "missed, with an error in a change of 0.63 eV, where 0.5 was allowed and predicting no change gives 1.03", "least_change_taken_as_resolved": "0.65 eV"}}, "failed": {"barrier for electrons": "an error in a change of 1.63 eV, against a bar of 0.50 and 1.60 for predicting no change"}}, "known_limit": "Against 12 measured cases on GaN and SiC, ten of this method's conduction edges were within about 0.8 eV, as often high as low. MgO's was about 3 eV too low, and that of an oxide of Al and Ti 1.5 eV too high. So a change in the barrier for electrons between insulators was no better than predicting none.", "caveats": ["By our own rule, a cell is partly crystallised if its cations' strongest Bragg peak is over half a perfect crystal's. Glassy ones have 0.15 to 0.4 of it, and some lie between.", "The hybrid's gaps of these glasses can miss those of real films by about 2 eV either way. Silica's is 9.9 eV against a measured 8.9 (Afanas'ev and Stesmans, 2000), and MgO's barriers on GaN are 2.3 eV for holes and 0.1 for electrons, against a measured 1.2 and 2.8 (Supardan and colleagues, 2019)."], "quench_ps": 13.8, "partly_crystallised": false, "density_g_cm3": 6.653, "optical_permittivity_zz": 3.917, "gap_ev": {"r2scan": 4.014, "hse06": 5.07, "dielectric_dependent_pbe0": 5.885, "dielectric_dependent_pbe0_with_vibrations": 5.632}, "cations": {"Si": {"anions_around": 4.0, "median_bond_angstrom": 1.628}, "Ta": {"anions_around": 5.577, "median_bond_angstrom": 1.944}}, "largest_force_left_ev_angstrom": 0.041, "structure_from_learned_potential": {"lattice_angstrom": [[11.387, 0.0, 0.0], [0.0, 11.387, 0.0], [0.0, 0.0, 11.387]], "sites_fractional": [["Si", 0.1976, 0.2979, 0.985], ["O", 0.104, 0.4101, 0.7018], ["O", 0.7076, 0.4998, 0.923], ["O", 0.4182, 0.1529, 0.8662], ["Ta", 0.5815, 0.5889, 0.0207], ["Ta", 0.6477, 0.384, 0.2121], ["Ta", 0.9582, 0.0044, 0.6426], ["Ta", 0.3223, 0.6936, 0.8679], ["O", 0.9431, 0.9269, 0.2714], ["O", 0.7206, 0.5699, 0.7127], ["O", 0.2149, 0.2368, 0.549], ["Ta", 0.3448, 0.9855, 0.2145], ["O", 0.3894, 0.0899, 0.3312], ["O", 0.1447, 0.3891, 0.3572], ["O", 0.9692, 0.6344, 0.7348], ["Ta", 0.13, 0.4152, 0.2008], ["Ta", 0.0475, 0.5015, 0.8234], ["O", 0.3984, 0.9295, 0.5771], ["Ta", 0.3031, 0.0935, 0.5675], ["O", 0.1772, 0.9846, 0.2552], ["O", 0.7914, 0.0109, 0.6599], ["O", 0.5498, 0.369, 0.81], ["O", 0.463, 0.1421, 0.5527], ["O", 0.5769, 0.2456, 0.2502], ["O", 0.3242, 0.0371, 0.057], ["Ta", 0.9974, 0.6999, 0.5727], ["O", 0.7822, 0.5053, 0.4953], ["O", 0.7565, 0.9957, 0.9624], ["Ta", 0.0786, 0.9373, 0.3813], ["Ta", 0.8051, 0.628, 0.8509], ["Si", 0.6365, 0.9701, 0.2321], ["O", 0.711, 0.8416, 0.2154], ["O", 0.0352, 0.1249, 0.7226], ["O", 0.6678, 0.6874, 0.3816], ["Ta", 0.8102, 0.3464, 0.4738], ["Ta", 0.4842, 0.2851, 0.9347], ["O", 0.5859, 0.9368, 0.7773], ["Ta", 0.3043, 0.0222, 0.8889], ["O", 0.8961, 0.7911, 0.058], ["O", 0.5534, 0.4204, 0.0602], ["Ta", 0.9732, 0.654, 0.1286], ["O", 0.5399, 0.5424, 0.5362], ["O", 0.4678, 0.6507, 0.1314], ["O", 0.1183, 0.6978, 0.1763], ["O", 0.8726, 0.6807, 0.2605], ["O", 0.1869, 0.6066, 0.8356], ["Ta", 0.8732, 0.9373, 0.1271], ["O", 0.9465, 0.6017, 0.9597], ["O", 0.1782, 0.1779, 0.913], ["O", 0.4523, 0.6014, 0.9078], ["O", 0.3731, 0.8724, 0.8469], ["O", 0.7315, 0.2327, 0.8533], ["Ta", 0.3132, 0.6729, 0.1872], ["O", 0.9714, 0.029, 0.4786], ["O", 0.8425, 0.7174, 0.5399], ["Ta", 0.7549, 0.1764, 0.0122], ["Ta", 0.1379, 0.3907, 0.5339], ["O", 0.2464, 0.5098, 0.1464], ["O", 0.9189, 0.1905, 0.9534], ["O", 0.161, 0.2728, 0.1227], ["O", 0.3322, 0.3407, 0.9784], ["O", 0.7956, 0.7836, 0.7833], ["O", 0.6003, 0.7686, 0.6059], ["O", 0.5123, 0.957, 0.1693], ["O", 0.1092, 0.4025, 0.9467], ["O", 0.6821, 0.7044, 0.9488], ["Ta", 0.7227, 0.3821, 0.785], ["O", 0.7836, 0.3755, 0.3105], ["Ta", 0.6832, 0.6341, 0.5422], ["Si", 0.7304, 0.6996, 0.2565], ["O", 0.885, 0.4416, 0.8142], ["Ta", 0.5407, 0.1718, 0.4071], ["O", 0.0291, 0.8565, 0.646], ["Ta", 0.7488, 0.9358, 0.806], ["O", 0.2744, 0.0636, 0.722], ["O", 0.5519, 0.4763, 0.307], ["O", 0.1969, 0.9969, 0.4851], ["Ta", 0.4279, 0.48, 0.431], ["O", 0.9914, 0.017, 0.0571], ["O", 0.7477, 0.3347, 0.6352], ["O", 0.2873, 0.464, 0.5295], ["O", 0.6161, 0.0214, 0.3613], ["O", 0.335, 0.822, 0.2548], ["O", 0.4406, 0.3182, 0.417], ["O", 0.9699, 0.3238, 0.4999], ["O", 0.7421, 0.0539, 0.1672], ["O", 0.6911, 0.5986, 0.1606], ["O", 0.3464, 0.5921, 0.3334], ["Ta", 0.0279, 0.081, 0.8942], ["O", 0.9871, 0.4869, 0.1664], ["O", 0.0713, 0.7833, 0.4342], ["Ta", 0.4753, 0.8434, 0.6832], ["O", 0.0612, 0.5559, 0.526], ["O", 0.7678, 0.3109, 0.0971], ["O", 0.5849, 0.1856, 0.0195], ["O", 0.1526, 0.9606, 0.8991], ["O", 0.2878, 0.7342, 0.0232], ["O", 0.6879, 0.2247, 0.4586], ["O", 0.9272, 0.9668, 0.8245], ["O", 0.3802, 0.7088, 0.7059]]}, "structure_after_r2scan": {"lattice_angstrom": [[11.095, 0.032, 0.036], [0.032, 11.365, 0.122], [0.036, 0.122, 11.73]], "sites_fractional": [["Si", 0.205, 0.2962, 0.9842], ["O", 0.1065, 0.4128, 0.6972], ["O", 0.6994, 0.5037, 0.9142], ["O", 0.4296, 0.1445, 0.8608], ["Ta", 0.588, 0.5894, 0.0276], ["Ta", 0.6616, 0.3824, 0.2143], ["Ta", 0.9524, 0.0028, 0.6429], ["Ta", 0.323, 0.6907, 0.875], ["O", 0.9457, 0.9382, 0.2704], ["O", 0.7146, 0.5692, 0.7076], ["O", 0.217, 0.2411, 0.5577], ["Ta", 0.343, 0.9887, 0.2085], ["O", 0.3949, 0.0958, 0.3141], ["O", 0.1448, 0.3865, 0.3582], ["O", 0.9727, 0.6329, 0.7303], ["Ta", 0.1354, 0.4079, 0.2031], ["Ta", 0.0496, 0.4958, 0.8184], ["O", 0.3825, 0.9241, 0.5882], ["Ta", 0.2982, 0.0939, 0.5785], ["O", 0.1762, 0.9942, 0.2636], ["O", 0.7826, 0.0097, 0.6679], ["O", 0.5317, 0.3815, 0.7903], ["O", 0.4602, 0.1319, 0.5456], ["O", 0.588, 0.2457, 0.2547], ["O", 0.3228, 0.0353, 0.0536], ["Ta", 0.0003, 0.7017, 0.5742], ["O", 0.7811, 0.5011, 0.4998], ["O", 0.748, 0.997, 0.9597], ["Ta", 0.0746, 0.9452, 0.3866], ["Ta", 0.8088, 0.6258, 0.8522], ["Si", 0.6364, 0.9646, 0.2337], ["O", 0.7166, 0.8388, 0.2172], ["O", 0.0331, 0.1247, 0.7157], ["O", 0.6732, 0.6842, 0.3804], ["Ta", 0.8096, 0.3422, 0.4785], ["Ta", 0.4977, 0.2745, 0.9204], ["O", 0.5796, 0.926, 0.7807], ["Ta", 0.299, 0.0184, 0.891], ["O", 0.9128, 0.8019, 0.0617], ["O", 0.5699, 0.4243, 0.069], ["Ta", 0.9762, 0.6532, 0.1246], ["O", 0.5381, 0.5418, 0.5314], ["O", 0.4738, 0.6563, 0.1332], ["O", 0.1226, 0.6948, 0.175], ["O", 0.8834, 0.6808, 0.259], ["O", 0.186, 0.6052, 0.8401], ["Ta", 0.8777, 0.9444, 0.1291], ["O", 0.9459, 0.6077, 0.9576], ["O", 0.1774, 0.1792, 0.9121], ["O", 0.4577, 0.6012, 0.9181], ["O", 0.3636, 0.8677, 0.8482], ["O", 0.687, 0.2591, 0.8771], ["Ta", 0.3141, 0.6737, 0.1871], ["O", 0.9576, 0.0272, 0.4825], ["O", 0.8424, 0.7201, 0.5407], ["Ta", 0.7472, 0.1733, 0.0139], ["Ta", 0.1385, 0.3936, 0.5306], ["O", 0.2539, 0.5044, 0.152], ["O", 0.8955, 0.1959, 0.9141], ["O", 0.1687, 0.2712, 0.1187], ["O", 0.3453, 0.3322, 0.9743], ["O", 0.7937, 0.7799, 0.7801], ["O", 0.5972, 0.7704, 0.5972], ["O", 0.5117, 0.9478, 0.171], ["O", 0.1142, 0.3987, 0.9403], ["O", 0.6969, 0.7052, 0.9581], ["Ta", 0.703, 0.3989, 0.7724], ["O", 0.796, 0.3739, 0.3172], ["Ta", 0.6826, 0.6349, 0.5392], ["Si", 0.7372, 0.6972, 0.2582], ["O", 0.8814, 0.4473, 0.816], ["Ta", 0.538, 0.168, 0.4017], ["O", 0.0302, 0.8568, 0.6472], ["Ta", 0.746, 0.9312, 0.8115], ["O", 0.2703, 0.0645, 0.7308], ["O", 0.5611, 0.4726, 0.3079], ["O", 0.191, 0.01, 0.488], ["Ta", 0.432, 0.4789, 0.424], ["O", 0.9737, 0.0481, 0.0519], ["O", 0.7522, 0.3268, 0.6425], ["O", 0.2899, 0.466, 0.5237], ["O", 0.6184, 0.0172, 0.3582], ["O", 0.3285, 0.8234, 0.2491], ["O", 0.4392, 0.315, 0.4129], ["O", 0.9725, 0.3178, 0.5043], ["O", 0.7369, 0.05, 0.1637], ["O", 0.7024, 0.5977, 0.1644], ["O", 0.3493, 0.5933, 0.3309], ["Ta", 0.02, 0.0916, 0.8824], ["O", 0.9937, 0.4848, 0.1596], ["O", 0.0746, 0.7901, 0.4377], ["Ta", 0.4728, 0.8375, 0.6841], ["O", 0.0608, 0.5577, 0.5249], ["O", 0.7817, 0.2943, 0.1067], ["O", 0.5755, 0.181, 0.0362], ["O", 0.1434, 0.9636, 0.9077], ["O", 0.288, 0.7304, 0.0249], ["O", 0.686, 0.2223, 0.4612], ["O", 0.927, 0.9651, 0.8237], ["O", 0.3866, 0.7002, 0.7166]]}, "run_times": ["r²SCAN and HSE06 on the channel's crystal in our DFT code (8 atoms): 8 s on 16 vCPUs (Intel Xeon).", "melt, quench and vibrations of the glass with PET-MAD, 6 runs (100 atoms): 1,555 to 1,980 s each on 4 vCPUs (AMD EPYC).", "r²SCAN relaxation of the glass in our DFT code, 6 runs (100 atoms): 198 to 371 s each on 16 vCPUs (AMD EPYC, Intel Xeon).", "levels of the glass in our DFT code, once with HSE06 and twice with dielectric-dependent PBE0, 6 runs (100 atoms): 230 to 503 s each on 16 vCPUs (AMD EPYC, Intel Xeon).", "melt and quench of the insulator on the channel with PET-MAD, 10 runs (273 atoms): 655 to 1,589 s each on 16 vCPUs (AMD EPYC, Intel Xeon).", "r²SCAN relaxation of the stack in our DFT code, 10 runs (369 atoms): 170 to 363 s each on 16 vCPUs (AMD EPYC, Intel Xeon)."]}